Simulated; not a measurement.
{"material": "amorphous Si₉₃Al₇ oxynitride with 35% N", "nominal_atomic_percent": {"Al": 2.62, "N": 21.9, "O": 40.68, "Si": 34.8}, "how_its_cells_were_made": "The learned potential PET-MAD-S 1.6 cooled 6 melts of about 102 atoms (starting temperature 3600 to 4500 K) at 78 to 99 K/ps, with its pressure corrected to DFT's, to 45% of their starting temperature, and then to 300 K in a few ps. VASP, in r²SCAN+rVV10 without spin, then relaxed each glass's atoms and volume at 0 K. Springs kept the hot anions from pairing. So fast a quench leaves more disorder than a real glass has, and the composition may really crystallise or unmix.", "cell": "Number 2 of 6. One cell's values scatter about the glass's.", "atoms_in_the_cell": {"Al": 2, "N": 22, "O": 42, "Si": 36}, "structure": {"method": "A learned potential's quench, last relaxed in r²SCAN+rVV10 by our DFT code.", "cubic_cell_side_angstrom": 10.942, "positions_angstrom": {"Al": [[7.96, 0.09, 2.28], [9.54, 8.11, 2.18]], "N": [[10.49, 7.18, 6.7], [0.61, 2.6, 4.24], [3.96, 10.41, 1.03], [1.59, 2.78, 1.66], [5.84, 3.6, 10.17], [9.63, 7.54, 3.97], [7.64, 0.13, 4.23], [6.0, 1.11, 9.09], [9.76, 0.7, 1.39], [9.39, 3.48, 1.77], [5.49, 9.31, 2.51], [6.91, 10.87, 0.66], [9.13, 6.34, 1.85], [6.57, 4.33, 1.76], [0.76, 8.83, 5.31], [0.32, 5.16, 8.36], [5.48, 7.04, 6.74], [8.03, 2.28, 10.93], [4.61, 1.17, 6.22], [6.67, 10.0, 6.84], [7.72, 1.74, 6.53], [3.51, 1.8, 10.64]], "O": [[5.15, 5.02, 3.92], [1.71, 8.63, 8.01], [4.17, 0.38, 3.63], [2.11, 2.17, 6.68], [8.06, 9.1, 2.35], [3.4, 3.0, 3.87], [5.0, 6.12, 0.39], [3.92, 3.99, 1.11], [2.02, 4.01, 10.18], [0.52, 10.67, 3.25], [8.35, 3.28, 8.52], [5.71, 8.68, 10.78], [10.83, 5.29, 0.08], [9.22, 4.51, 6.52], [6.23, 6.85, 9.27], [6.97, 8.5, 4.72], [6.16, 2.72, 4.51], [10.44, 2.35, 6.82], [3.54, 7.65, 9.74], [7.85, 5.27, 4.04], [1.4, 0.16, 0.71], [8.29, 4.87, 10.57], [2.65, 9.22, 3.24], [4.37, 9.24, 7.96], [10.7, 9.06, 1.37], [7.33, 1.78, 2.55], [10.36, 4.86, 3.84], [6.44, 6.92, 2.66], [4.04, 2.84, 8.31], [4.44, 9.43, 5.42], [9.14, 9.46, 5.87], [1.27, 4.38, 6.06], [3.29, 5.24, 7.89], [2.29, 10.93, 5.24], [2.76, 10.32, 9.59], [10.63, 2.84, 10.26], [2.12, 6.68, 6.42], [4.26, 3.97, 6.03], [8.86, 2.66, 4.4], [8.2, 0.27, 8.91], [6.07, 4.85, 7.6], [8.33, 6.37, 7.92]], "Si": [[4.8, 3.55, 4.5], [3.93, 0.06, 5.23], [6.73, 8.43, 3.12], [10.09, 8.25, 5.39], [7.01, 0.57, 7.7], [5.3, 8.87, 6.69], [1.53, 9.89, 4.25], [9.79, 5.79, 7.4], [5.58, 9.87, 0.88], [10.07, 3.3, 3.56], [2.7, 3.13, 0.45], [9.41, 5.12, 0.81], [7.49, 1.74, 4.74], [1.95, 2.76, 3.22], [7.56, 3.59, 9.86], [6.52, 5.4, 3.12], [4.83, 2.26, 9.58], [5.32, 4.56, 0.57], [7.29, 0.73, 10.21], [5.06, 7.32, 10.26], [0.81, 2.82, 5.98], [1.13, 7.92, 6.69], [0.47, 4.3, 9.88], [3.7, 2.34, 6.85], [3.07, 8.94, 8.84], [9.24, 5.99, 3.52], [2.87, 0.22, 0.02], [7.64, 9.85, 5.4], [3.96, 10.02, 2.69], [7.62, 3.0, 1.63], [0.16, 10.6, 1.63], [1.74, 5.34, 7.28], [6.72, 6.36, 7.83], [9.78, 2.15, 0.54], [8.9, 2.94, 7.01], [4.65, 5.41, 7.0]]}}, "density": {"method": "The volume that VASP's r²SCAN+rVV10 gave after the learned potential's quench.", "known_error": "It was 4% from the measured density (root mean square) in 45 oxide glasses and dense films.", "g_per_cm3": 2.59}, "thermal_conductivity": {"method": "Calculated by the harmonic theory of Allen and Feldman, in r²SCAN+rVV10 without spin, by our plane-wave PAW DFT code. That relaxed the cell's atoms again at its volume, to 0.003 eV/Å, and found its force constants by perturbation theory, at 500 eV and Γ. They were interpolated to 4×4×4 wavevectors, with the long-ranged forces of the Born charges. A mode's diffusivity sums its couplings to the others by the heat flux, and we gave that sum's delta function a Gaussian's standard deviation of 1.6 meV, which is four spacings of the lower half of the modes. The modes have Bose–Einstein statistics, and the structure is frozen at every temperature. Anharmonicity, the long free paths of sound waves, any electrons' heat and a film's interfaces are left out.", "known_error": "It usually reads low, and it failed its check on films. For about 55 bulk oxide glasses at room temperature, it gave a median 0.8 of the measured value, and 0.65 to 1.1 for eight in ten. About a quarter of those were measured as diffusivities, which we multiplied by our own heat capacities. For 19 oxide and nitride films the median was 0.8 too, but that range was 0.5 to 1.6, and it predicted the changes between one laboratory's films no better than assuming none. In–Zn and In–Ga–Zn oxides read 0.45 to 0.75, and no oxide of Hf or Zr could be checked. Other temperatures are nearly unchecked, and the cold values can be much lower still, as Si₃N₄'s was at 100 K.", "at_300_k_w_per_m_k": 1.08, "along_x_y_and_z_at_300_k_w_per_m_k": [1.15, 1.01, 1.08], "by_temperature_w_per_m_k": {"100 K": 0.458, "150 K": 0.691, "200 K": 0.861, "250 K": 0.987, "300 K": 1.08, "400 K": 1.21, "500 K": 1.29, "600 K": 1.35}}, "dielectric_response": {"method": "Perturbation theory in r²SCAN+rVV10 by our DFT code, on a shifted 2×2×2 mesh, with the ions' part from the harmonic modes at Γ. One soft mode can dominate that part in a cell.", "known_error": "These weren't themselves checked against measurements. In 356 oxide cells both constants were a median 2% above those of a method in VASP, whose static constant erred by about 25% against measured oxides. That one was 1.6 to 1.8 times too high for five of nine films with much La or Zr, and only 0.4 to 0.6 of the four highest measured constants, those of Nb₂O₅, SrTa₂O₆, LaLuO₃ and a bismuth borate.", "electronic_dielectric_constant": 2.82, "static_dielectric_constant": 5.72, "mean_born_charges_e": {"Al": 2.75, "N": -2.12, "O": -1.79, "Si": 3.23}}, "run_times": ["r²SCAN+rVV10 relaxation, perturbation theory with a field and Allen–Feldman sums in our DFT code (102 atoms): 394 s on 16 vCPUs (AMD EPYC)."]}